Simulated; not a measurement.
{"formula": "Li2In2SiS6", "space_group": "Cc", "property": "an insulator's quasiparticle gap, as photoemission measures it", "method": {"name": "G₀W₀, starting from the crystal as relaxed in r²SCAN", "program": "dft", "settings": {"start": "r²SCAN"}, "as_run": ["G₀W₀ from r²SCAN, by the DFT code, on the structure that r²SCAN relaxed in the DFT code, with the screening's full dependence on frequency and without spin–orbit coupling or phonons."], "by_quantity": ["band gap, least direct gap: G₀W₀ from r²SCAN"], "in_general": "One step of many-body perturbation theory corrects a starting functional's band edges for screened exchange and correlation. Excitons, phonons and spin–orbit coupling, which usually lower absorption edges, are left out. Started from r²SCAN it averaged 0.1 eV above 24 simple solids' measured gaps, and started from HSE06 0.3, scattering by 0.2. From r²SCAN, shallow filled d levels left gaps too narrow, by 1.4 eV in CuCl and 0.5 in ZnO, probably partly because our basis is incomplete. The DFT code calculates the quasiparticle levels. Our own scripts extrapolate them in plane waves and k-points, interpolate the corrections onto the crystal's denser bands, and for heavy atoms may estimate spin–orbit coupling from its effect in r²SCAN.", "caveats": ["Those differ slightly, which adds to the error of any difference between the runs, and can by itself fail a check."]}, "notes": ["G₀W₀ from r²SCAN, by the DFT code, on the structure that r²SCAN relaxed in the DFT code, with the screening's full dependence on frequency and without spin–orbit coupling or phonons."], "values": {"band_gap_by_G₀W₀_from_r²SCAN_in_eV": 3.89, "least_direct_gap_by_G₀W₀_from_r²SCAN_in_eV": 3.89, "excess_of_the_least_direct_gap_over_the_band_gap_by_G₀W₀_from_r²SCAN_in_eV": 0}, "structure": {"cell": {"a": 12.17, "b": 7.077, "c": 12.15, "beta": 110.04}, "sites": [["Li", "4a", 0, 0.101, 0], ["Li", "4a", 0.2082, 0.2937, 0.6599], ["In", "4a", 0.0218, 0.4022, 0.3093], ["In", "4a", 0.344, 0.0694, 0.0046], ["Si", "4a", 0.2741, 0.2322, 0.2483], ["S", "4a", 0.0159, 0.2545, 0.4916], ["S", "4a", 0.2007, 0.2563, 0.0638], ["S", "4a", 0.2065, 0.0142, 0.7998], ["S", "4a", 0.2259, 0.4768, 0.3226], ["S", "4a", 0.3953, 0.2293, 0.6189], ["S", "4a", 0.4587, 0.2428, 0.3046]], "relaxed_in": "r²SCAN", "starting_structure": "a measured one from the Crystallography Open Database"}, "notes_on_the_results": {"notes": ["Band gap by G₀W₀: 3.89 eV, direct, at Γ.", "In r²SCAN, G₀W₀'s two edge states lie 2.65 eV apart. With bare exact exchange in place of r²SCAN's exchange and correlation they would lie 9.4 eV apart, so screening takes back 5.5 eV. The quasiparticles' weights Z are 0.77 at the top and 0.81 at the bottom.", "Convergence: 15 k-points, with the screening and the empty bands cut off at 100 eV, give an unconverged 3.75 eV. Extrapolating the mesh, from 4 and 15 points, changes that by +0.03 eV. Extrapolating the basis, by runs with harder PAW files and cutoffs of up to 260 eV on a coarser mesh, and by a remainder that is fitted to higher cutoffs in small cells, changes it by +0.11 eV. The numerical error is about ±0.06 eV, mostly from the basis.", "Spin–orbit coupling changes r²SCAN's gap by under 0.02 eV."], "on_the_method": {"caveats": ["The numerical error is about ±0.06 eV, mostly from the basis."], "uncertainty_of_the_calculation": {"band gap": "0.06 eV"}}}, "run_times": {"this_calculation": ["G₀W₀@r²SCAN quasiparticle energies with their ground state, 2 runs (22 atoms, 1,188 bands, 100 eV screening cutoff): 69 s (4 k-points) and 80 s (3 k-points) on 4 vCPUs (Intel Xeon).", "G₀W₀@r²SCAN quasiparticle energies with their ground state (22 atoms, 15 k-points, 1,188 bands, 100 eV screening cutoff): 81 s on 16 vCPUs (AMD EPYC).", "G₀W₀@r²SCAN quasiparticle energies with their ground state, 2 runs (22 atoms, 3 k-points): 5.9 min (1,289 bands, 105 eV screening cutoff) and 17 min (2,454 bands, 165 eV screening cutoff) on 16 vCPUs.", "G₀W₀@r²SCAN quasiparticle energies with their ground state (22 atoms, 3 k-points, 4,768 bands, 260 eV screening cutoff): 22 min on 60 vCPUs (AMD EPYC).", "r²SCAN single point with band energies (22 atoms, 24 k-points, bands at 6 k-points): 17 s on 4 vCPUs (AMD EPYC).", "r²SCAN+SOC single point with band energies (22 atoms, 24 k-points, with a search for the band edges over many further k-points): 62 s on 16 vCPUs (AMD EPYC).", "Together these used 29 vCPU-hours."]}}